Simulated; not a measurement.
{"material": "amorphous Ta₃₁Ti₃₁Si₁₇Te₂₁ oxide", "nominal_atomic_percent": {"O": 68.3, "Si": 5.39, "Ta": 9.83, "Te": 6.66, "Ti": 9.83}, "how_its_cells_were_made": "The learned potential PET-MAD-S 1.6 cooled 6 melts of about 102 atoms (starting temperature 3500 to 4300 K) at 77 to 94 K/ps, with its pressure corrected to DFT's, to 45% of their starting temperature, and then to 300 K in a few ps. VASP, in r²SCAN+rVV10 without spin, then relaxed each glass's atoms and volume at 0 K. Springs kept the hot anions from pairing. So fast a quench leaves more disorder than a real glass has, and the composition may really crystallise or unmix.", "cell": "Number 1 of 6. One cell's values scatter about the glass's.", "atoms_in_the_cell": {"O": 69, "Si": 5, "Ta": 10, "Te": 7, "Ti": 10}, "structure": {"method": "A learned potential's quench, last relaxed in r²SCAN+rVV10 by our DFT code.", "cubic_cell_side_angstrom": 11.218, "positions_angstrom": {"O": [[9.56, 3.32, 8.69], [0.75, 10.85, 1.11], [8.42, 10.68, 0.43], [2.24, 10.78, 6.19], [0.56, 7.83, 0.87], [10.62, 9.79, 10.28], [1.01, 2.45, 1.86], [6.67, 10.85, 9.27], [1.57, 1.9, 10.29], [2.45, 9.37, 11.06], [3.94, 0.12, 9.79], [2.04, 6.47, 10.16], [8.2, 1.23, 7.65], [9.31, 4.59, 11.11], [7.68, 3.88, 6.63], [10.58, 10.81, 5.67], [5.03, 9.11, 10.69], [3.56, 6.66, 4.15], [10.73, 6.72, 4.68], [3.23, 9.06, 8.66], [0.44, 4.32, 9.71], [6.65, 0.93, 5.63], [3.14, 0.52, 1.38], [3.59, 5.78, 6.68], [5.91, 4.34, 8.59], [5.14, 10.79, 3.77], [5.76, 6.19, 10.75], [4.24, 8.34, 6.07], [10.38, 6.29, 7.9], [8.41, 9.46, 4.11], [7.72, 8.42, 10.12], [6.82, 4.4, 1.2], [1.61, 10.1, 3.49], [7.45, 0.67, 3.04], [3.37, 2.91, 2.55], [11.13, 0.54, 8.2], [6.14, 8.16, 4.34], [3.75, 8.96, 2.23], [4.85, 10.86, 7.14], [5.85, 1.84, 8.23], [5.6, 6.56, 2.14], [5.83, 4.98, 4.49], [6.11, 7.21, 8.12], [6.7, 9.37, 1.74], [0.8, 4.58, 3.71], [1.81, 7.67, 5.93], [0.92, 5.34, 6.48], [9.41, 4.44, 4.31], [8.12, 5.71, 9.14], [1.03, 1.54, 4.44], [9.6, 8.39, 6.24], [7.26, 9.57, 6.75], [10.29, 6.84, 10.36], [7.96, 6.77, 1.0], [2.82, 3.49, 5.24], [2.41, 4.23, 0.27], [9.78, 0.18, 2.43], [0.37, 8.95, 7.56], [9.08, 2.66, 1.83], [5.99, 0.4, 0.38], [1.14, 2.81, 7.56], [10.32, 5.82, 2.26], [7.39, 2.92, 3.98], [9.58, 8.77, 1.76], [7.88, 6.47, 5.52], [7.28, 2.53, 10.24], [4.33, 2.55, 11.0], [2.87, 4.38, 8.81], [10.21, 1.51, 10.62]], "Si": [[1.95, 4.86, 10.09], [3.31, 7.07, 5.74], [3.69, 9.74, 10.04], [6.56, 5.99, 0.91], [10.62, 5.38, 3.8]], "Ta": [[0.1, 2.18, 9.05], [2.26, 4.24, 6.9], [7.55, 2.86, 8.23], [11.19, 7.24, 6.46], [2.54, 2.29, 0.7], [10.32, 11.12, 0.33], [1.79, 2.99, 3.57], [9.86, 7.09, 1.01], [6.76, 9.93, 10.94], [5.38, 1.35, 10.1]], "Te": [[5.87, 1.34, 4.01], [10.15, 10.17, 7.39], [7.96, 7.47, 8.5], [4.56, 5.35, 3.22], [8.99, 1.85, 3.49], [0.94, 8.16, 10.28], [5.0, 5.85, 9.01]], "Ti": [[7.65, 8.36, 5.34], [6.64, 0.0, 7.31], [5.34, 9.14, 3.01], [8.17, 3.41, 0.43], [7.67, 4.73, 5.06], [3.53, 9.74, 6.97], [1.05, 11.0, 4.91], [9.95, 5.15, 9.34], [2.35, 10.18, 1.78], [8.45, 10.05, 2.45]]}}, "density": {"method": "The volume that VASP's r²SCAN+rVV10 gave after the learned potential's quench.", "known_error": "It was 4% from the measured density (root mean square) in 45 oxide glasses and dense films.", "g_per_cm3": 5.21}, "thermal_conductivity": {"method": "Calculated by the harmonic theory of Allen and Feldman, in r²SCAN+rVV10 without spin, by our plane-wave PAW DFT code. That relaxed the cell's atoms again at its volume, to 0.003 eV/Å, and found its force constants by perturbation theory, at 500 eV and Γ. They were interpolated to 4×4×4 wavevectors, with the long-ranged forces of the Born charges. A mode's diffusivity sums its couplings to the others by the heat flux, and we gave that sum's delta function a Gaussian's standard deviation of 1.1 meV, which is four spacings of the lower half of the modes. The modes have Bose–Einstein statistics, and the structure is frozen at every temperature. Anharmonicity, the long free paths of sound waves, any electrons' heat and a film's interfaces are left out.", "known_error": "It usually reads low, and it failed its check on films. For about 55 bulk oxide glasses at room temperature, it gave a median 0.8 of the measured value, and 0.65 to 1.1 for eight in ten. About a quarter of those were measured as diffusivities, which we multiplied by our own heat capacities. For 19 oxide and nitride films the median was 0.8 too, but that range was 0.5 to 1.6, and it predicted the changes between one laboratory's films no better than assuming none. In–Zn and In–Ga–Zn oxides read 0.45 to 0.75, and no oxide of Hf or Zr could be checked. Other temperatures are nearly unchecked, and the cold values can be much lower still, as Si₃N₄'s was at 100 K.", "at_300_k_w_per_m_k": 0.671, "along_x_y_and_z_at_300_k_w_per_m_k": [0.586, 0.682, 0.744], "by_temperature_w_per_m_k": {"100 K": 0.345, "150 K": 0.468, "200 K": 0.556, "250 K": 0.622, "300 K": 0.671, "400 K": 0.737, "500 K": 0.777, "600 K": 0.802}}, "dielectric_response": {"method": "Perturbation theory in r²SCAN+rVV10 by our DFT code, on a shifted 2×2×2 mesh, with the ions' part from the harmonic modes at Γ. One soft mode can dominate that part in a cell.", "known_error": "These weren't themselves checked against measurements. In 356 oxide cells both constants were a median 2% above those of a method in VASP, whose static constant erred by about 25% against measured oxides. That one was 1.6 to 1.8 times too high for five of nine films with much La or Zr, and only 0.4 to 0.6 of the four highest measured constants, those of Nb₂O₅, SrTa₂O₆, LaLuO₃ and a bismuth borate.", "electronic_dielectric_constant": 4.18, "static_dielectric_constant": 19.7, "mean_born_charges_e": {"O": -2.37, "Si": 3.97, "Ta": 6.14, "Te": 4.34, "Ti": 5.17}}, "run_times": ["r²SCAN+rVV10 relaxation, perturbation theory with a field and Allen–Feldman sums in our DFT code (101 atoms): 642 s on 16 vCPUs (AMD EPYC)."]}